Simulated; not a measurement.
{"formula": "Nb6InBi", "space_group": "Pm-3", "property": "plasma frequency and Fermi velocity", "method": {"name": "r²SCAN", "program": "The DFT code and BoltzTraP2 26.3.1", "known_error": "In our tests on 28 metals, its plasma frequencies missed the measured ones by 13% in the median and were mostly too high, most of all in the magnets Fe and FeSn, at 1.7 and 2.6 times the measured."}, "notes": ["BoltzTraP2 interpolated the bands from 498 irreducible k-points. The sums over the Fermi surface are at 300 K, without spin–orbit coupling. The plasma frequency is Drude's, unscreened. All electrons are taken to have one mean free path λ, which isn't calculated. Correlations that make electrons heavier are left out.", "These are the figures of the magnetic order that is given, and can change much with that order."], "caution": "The crystal's structure or ground state is in some doubt; see the notes after the results.", "values": {"plasma_frequency_eV": 3.25, "rms_fermi_velocity_1e5_m_per_s": 2.29, "resistivity_times_mean_free_path_1e-16_ohm_m2": 12.0, "spin_polarisation_of_current_percent": -9}, "structure": {"cell": {"a": 5.335}, "sites": [["Nb", "6f", 0.2496, 0, 0.5], ["In", "1a", 0, 0, 0], ["Bi", "1b", 0.5, 0.5, 0.5]], "relaxed_in": "r²SCAN", "starting_structure": "a calculated one, made by putting other elements into a structure from the Materials Project or the Crystallography Open Database and relaxing it with the learned potential PET-OMat"}, "ground_state": {"method": "r²SCAN", "program": "dft", "energy_above_hull_meV_per_atom": 22, "magnetic_order": "ferromagnetic", "kind_of_order_is_decided_in_this_method": false}, "notes_on_the_results": {"notes": ["The mean plasma frequency is 2.20 eV for the majority spin and 2.40 eV for the minority spin, which add in squares. In these sums the two spins have 0.68 and 0.79 states per eV and atom, with root-mean-square velocities of 2.27 and 2.30 × 10⁵ m/s. With one relaxation time, the current's spin polarisation is 9%, in favour of the minority spin.", "The remaining notes are on the crystal's structure and ground state.", "The magnetic order is undecided, since the lowest states are too close to rank with confidence. DFT often gives a metal weak moments that the real one lacks, so this one's may not be real."]}, "run_times": {"this_property": ["r²SCAN single point with band energies, 7 runs (8 atoms, 9×9×9 k-mesh, spin-polarised): from 9 s (bands at 35 k-points) to 33 s (bands at 320 k-points) on 16 vCPUs (AMD EPYC), summing to 2.4 min.", "BoltzTraP2, band interpolation and Boltzmann transport, 4 runs (8 atoms, 20 bands): from 3 s (35 irreducible k-points) to 7 s (498 irreducible k-points) on 4 vCPUs (AMD EPYC), summing to 19 s.", "Together these used 40 vCPU-minutes."]}}